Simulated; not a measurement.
{"formula": "AgHIBr", "space_group": "R3m", "property": "band gap", "method": {"name": "HSE06, without phonons or spin–orbit coupling, but for the values that name the coupling", "program": "dft", "known_error": "In our tests on 80 compounds of Cu or Ag, HSE06 missed the measured gap by 0.35 eV on average, and was usually too narrow."}, "notes": ["The change that spin–orbit coupling makes to the gap is from HSE06 made self-consistent with it."], "caution": "The crystal's structure or ground state is in some doubt; see the notes after the results.", "values": {"band_gap_eV": 3.02, "gap_type": "direct", "valence_top_at": "Γ", "conduction_bottom_at": "Γ", "least_direct_gap_eV": 3.02, "band_gap_with_spin_orbit_eV": 2.75, "least_direct_gap_with_spin_orbit_eV": 2.75}, "structure": {"cell": {"a": 4.482, "c": 20.592}, "sites": [["Ag", "3a", 0, 0, 0], ["H", "3a", 0, 0, 0.5019], ["I", "3a", 0, 0, 0.3894], ["Br", "3a", 0, 0, 0.5741]], "relaxed_in": "r²SCAN+rVV10", "starting_structure": "a calculated one from the Alexandria database"}, "ground_state": {"method": "r²SCAN+rVV10", "program": "dft", "energy_above_hull_meV_per_atom": 86, "band_gap_eV": 2.31, "band_gap_with_spin_orbit_eV": 2.1, "magnetic_order": "none"}, "notes_on_the_results": {"notes": ["The remaining notes are on the crystal's structure and ground state.", "The crystal's relaxation moved far from the starting structure."]}, "run_times": {"this_property": ["HSE06 single point with band energies, 2 runs (4 atoms, bands at 1 k-point): 7 s (32 k-points) and 13 s (108 k-points) on 16 vCPUs (Intel Xeon).", "HSE06+SOC single point with band energies (4 atoms, 32 k-points, bands at 1 k-point): 37 s on 16 vCPUs (Intel Xeon).", "Together these used 15 vCPU-minutes."]}}